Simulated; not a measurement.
{"formula": "Hf2Co2Ir", "space_group": "P4/mbm", "property": "magnetocrystalline anisotropy and orbital moments", "method": {"name": "r²SCAN with spin–orbit coupling, in the projected form, by second variation, summed by tetrahedra, without the spins' canting", "program": "dft", "known_error": "On 20 ferromagnetic metals in our tests, given their measured structures and orders, it had the measured easy direction for 16 and the anisotropy constant within a factor of two for 10, but another order can reverse its sign. r²SCAN has no unique form for spins that can tilt. On 60 random magnets with small cells, in the DFT code but with smearing, older PAW data and coarser k-meshes, the spin–orbit part in its multicollinear form, which we trust less, differed from the projected form's by a median of 21%, and had the other sign for 6."}, "notes": ["With so heavy an element, second variation can be a third off a self-consistent result.", "The anisotropy is for 0 K, and includes the dipolar energy. We haven't tested the orbital moments against measurements.", "The remaining notes are on the crystal's structure and ground state.", "r²SCAN puts the magnetic metals Cr, Fe and Co too low in energy beside many of their compounds, so one that has been made can seem unstable, most of all where that element is among its competing phases.", "r²SCAN can give a metal moments that are too large, or that the real one lacks, and can choose the wrong order."], "caution": "The crystal's structure or ground state is in some doubt; see the notes after the results.", "structure": {"cell": {"a": 6.84, "c": 3.232}, "sites": [["Hf", "4g", 0.1862, 0.6862, 0], ["Co", "4h", 0.3839, 0.8839, 0.5], ["Ir", "2b", 0, 0, 0.5]], "relaxed_in": "r²SCAN", "starting_structure": "a calculated one from the Alexandria database"}, "values": {"anisotropy_constant_MJ_per_m3": 2.22, "anisotropy_energy_meV_per_magnetic_atom": 0.52, "easy_axis": "c", "direction_is_clear_of_the_k_point_error": true, "orbital_moments_μB": {"spins along c": {"Co": 0.052}, "spins along a": {"Co": 0.056}}}, "ground_state": {"method": "r²SCAN", "program": "dft", "energy_above_hull_meV_per_atom": 173, "magnetic_order": "antiferromagnetic", "kind_of_order_is_decided_in_this_method": false}, "notes_on_the_results": {"notes": ["In the calculated order, spins are parallel out to 3.23 Å, and opposed in all of the Co–Co pairs at 3.88 Å and in none at 3.94 Å. The real crystal's pattern can be another.", "Spin–orbit coupling is added to the collinear state by second variation. In r²SCAN the spin moments within atomic spheres are Co ±0.95 μB.", "The easy axis is c. Spins at right angles to it, along a, cost 0.52 meV per magnetic atom more, so K = 2.22 MJ/m³, to within about 0.16 from the k-points and how they are summed.", "In meV per magnetic atom, the energy along a less that along c is made of +0.57 from spin–orbit coupling in second variation with smearing, −0.05 from removing the smearing and +0.00 from the dipolar fields between the atoms (without a sample's shape). Half the change in each element's spin–orbit energy is Hf +0.01, Co +0.12, Ir +0.41. That splits what two elements cause together equally between them, and would add up to the first part if second order were exact.", "Orbital moments are means over a site's atoms, projected on orthogonalised (Löwdin) atomic orbitals, in second variation, and positive where parallel to the atom's spin.", "The dipolar part is summed over the spin density of the run without spin–orbit coupling. It leaves out each atom's field on itself, taking an atom to be all the points that lie nearest to it.", "In its projected form, r²SCAN sees the spin density only along the direction that is being tested, so a tilt of the spins away from that direction has no exchange field. Symmetry lets the spins cant when they lie along some of these directions. The projected form leaves out the energy of that canting, which can exceed the whole anisotropy, and reverse its sign.", "The finest k-mesh has 2,048 points. The directions' energies are summed on it by tetrahedra, which have no smearing but converge more slowly with the k-mesh. The density, the spin and orbital moments and the elements' shares have a Gaussian smearing of 0.1 eV. The PAW data and the cutoff, of 627 eV, are the defaults of the DFT code.", "The remaining notes are on the crystal's structure and ground state.", "The magnetic order is undecided, since the lowest states are too close to rank with confidence."]}, "run_times": {"this_property": ["r²SCAN single point (10 atoms, 256 k-points, spin-polarised): 76 s on 8 vCPUs (Intel Xeon).", "NumPy and SciPy, dipolar sum over the spin density: 35 s on 8 vCPUs (Intel Xeon).", "r²SCAN single point with force-theorem magnetic anisotropy, continued from the converged state (10 atoms, 256 k-points, 2,048-point k-mesh for the non-self-consistent bands, spin-polarised): 10 min on 8 vCPUs (Intel Xeon).", "Together these used 96 vCPU-minutes."]}}